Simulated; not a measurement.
{"what": "The passage of one Sn atom through monolayer 1T-PtSe₂ with no defect.", "series": ["Metals through monolayer 1T-PtSe₂ with no defect (the metal changes)", "Sn through openings in monolayer 1T-PtSe₂ (the opening changes)", "Sn through sheets with no defect (the sheet changes)"], "method": "Plane-wave PAW DFT in our DFT code, with a smooth cutoff about 570 eV, Gaussian smearing of 0.01 eV, a dipole correction and a search for lower electronic states at each minimum and top. Structures, and every value that names no other method, are from r²SCAN+rVV10 on Γ alone, at its own lattice constant. The values of HSE06+rVV10, rev-vdW-DF2, RPBE are single points at those structures, and not their own minima or saddles. HSE06's rVV10 has our DFT code's own fitted damping. RPBE has no dispersion. Each value under energies includes the change that r²SCAN+rVV10 gave on a Γ-centred 3×3 k-mesh. The periodic cell is neutral, with one guest, and the sheet free-standing, with no substrate, metal film or field. Energies are static, with no zero-point or thermal terms, and with collinear spin and no spin–orbit coupling.", "search": "The learned potential PET-MAD-S 1.6 proposed the structures: it dropped the atom on up to ten spots of each face (or of one, where they're alike) and put it at 16 random places in the sheet, all within 2.4 Å of the cell's middle, and relaxed 5 ways through, of which 3 had their minima relaxed in DFT. The minima and tops given here were then relaxed in r²SCAN+rVV10, with every atom free and the cell fixed, the tops by a climbing elastic band. The atom was also dropped on any of the usual sites that those lacked in r²SCAN+rVV10 itself. The path is the lowest over all those hops, which may be joined through copies by symmetry. Hops that looked far lower than the highest weren't climbed. No search was made for a path on which one of the sheet's atoms goes on in the guest's place, so a lower route may exist.", "lab_check": "The barriers are unchecked, as we found no measured one for a metal's passage through a known opening. Against related measurements, mostly on supported sheets or bulk crystals, r²SCAN+rVV10 missed two of our marks. Taking a top under the free atom's energy plus 0.3 eV as passable, it gave 4 of 5 reported outcomes (3 of them inferred with DFT's help), but not the only one that was blocked, Au at bilayer silica. For K on graphene it gave a binding 46% (0.46 eV) stronger, and a height just over 7% lower, than those on graphite, against marks of 25% and 7%. It met our marks on 6 bond lengths in graphene's holes (1.2% off on average; 4 are EXAFS fits of N-doped carbon powders) and on adatoms' sites and magnetism (5 of 6 right, but not Co's site).", "known_errors": "The search can miss a lower path or minimum. A second one, with other random starts and twice the effort, moved 5 of 58 random cases' barriers by over 0.1 eV: one down by 0.4 eV (53%), and four up by 8 to 14%. Another learned potential led DFT to a barrier over 0.1 eV lower in 2 of 27 (by 4 to 5%), and to such a deeper minimum in 1 of 28 (by 7% of its binding). Cells about twice as large moved 10 barriers by 0.05 eV on average (1.5% of their mean, but 45% of the smallest), and their binding energies by up to 7%, though the cases that depend most on the k-mesh weren't among them. In 4 cases VASP, on the same structures, differed by up to 0.02 eV in the barrier (at most 8%) and up to 0.13 eV in the binding energy (29% of that one).", "definitions": "A minimum counts if the guest has pulled none of the sheet's atoms from its place, or else only where no other was found. A landing is the lowest such one that an atom dropped from that side relaxed into, which can lie within the sheet, or at which the proposed paths stopped at over 1.8 Å from the middle on that side, if the way from there has the same top. A barrier is the path's top over that landing, so it leaves out the energy to get away again afterwards. The binding energy is the free atom's and the empty sheet's, less that of the deepest minimum that counts, which needn't lie on the path. A height is over the sheet's middle plane, as that lies about the atom. The solid metal is β-Sn.", "doubts": ["Some of these results are doubtful; see the notes after them."], "empty_sheet": {"cell": "Pt16Se32", "unstrained_lattice_constant_A": 3.684, "faces_are_alike": true, "widest_straight_channel_radius_to_the_nuclei_A": 1.22, "cell_moment_muB": {"r²SCAN+rVV10": 0.0, "HSE06+rVV10": 0.0, "rev-vdW-DF2": 0.0, "RPBE": 0.0}, "highest_filled_and_lowest_empty_level_from_the_upper_vacuum_eV": {"r²SCAN+rVV10": [-5.87, -4.3], "HSE06+rVV10": [-6.06, -4.14]}}, "free_atom_moment_muB": {"r²SCAN+rVV10": 2.0, "HSE06+rVV10": 2.0, "rev-vdW-DF2": 2.0, "RPBE": 2.0}, "outcome": "A trap lies on the path, out of which the atom has to climb about 1.8 eV in r²SCAN+rVV10, more than the barrier from above. In its deepest minimum the guest has taken the site of one Pt, which it has pushed 1.6 Å away. That minimum still counts, as that atom keeps at least half of its bonds.", "energies": {"barrier_from_above_eV": {"r²SCAN+rVV10": 1.55, "HSE06+rVV10": 1.55, "rev-vdW-DF2": 1.55, "RPBE": 1.64}, "binding_energy_eV": {"r²SCAN+rVV10": 2.32, "HSE06+rVV10": 2.4, "rev-vdW-DF2": 2.15, "RPBE": 1.47}, "top_over_the_free_atom_eV": {"r²SCAN+rVV10": -0.07, "HSE06+rVV10": -0.05, "rev-vdW-DF2": -0.16, "RPBE": 0.57}, "top_over_the_deepest_minimum_eV": {"r²SCAN+rVV10": 2.25, "HSE06+rVV10": 2.35, "rev-vdW-DF2": 1.99, "RPBE": 2.04}, "deepest_minimum_over_the_solid_metal_eV": {"r²SCAN+rVV10": 1.07}, "top_over_the_solid_metal_eV": {"r²SCAN+rVV10": 3.32}}, "agreement": {"barrier_from_above": "The 4 functionals span 0.09 eV (6% of r²SCAN+rVV10's value), and agree on the sign.", "binding_energy": "The 4 functionals span 0.93 eV (40% of r²SCAN+rVV10's value), and agree on the sign.", "top_over_the_free_atom": "The 4 functionals span 0.73 eV, and differ in sign."}, "landing_from_above": {"height_A": 3.23, "nearest_neighbours_A": {"Se": [2.77, 2.77, 2.77]}, "guest_hirshfeld_moment_muB": 0.0, "guest_bader_charge_e": 0.77, "largest_move_of_a_sheet_atom_A": 0.13, "cell_moment_muB": {"r²SCAN+rVV10": 0.0, "HSE06+rVV10": 0.0, "rev-vdW-DF2": 0.0, "RPBE": 0.0}, "highest_filled_and_lowest_empty_level_from_the_upper_vacuum_eV": {"r²SCAN+rVV10": [-4.83, -4.33], "HSE06+rVV10": [-4.95, -4.21]}}, "deepest_minimum": {"height_A": -0.83, "nearest_neighbours_A": {"Pt": [2.47], "Se": [2.54, 2.54, 2.54]}, "guest_hirshfeld_moment_muB": 0.0, "guest_bader_charge_e": 1.3, "sheet_bonds_opened": ["Pt–Se from 2.51 to 4.00 Å", "Pt–Se from 2.51 to 4.00 Å", "Pt–Se from 2.51 to 4.00 Å"], "largest_move_of_a_sheet_atom_A": 1.59, "cell_moment_muB": {"r²SCAN+rVV10": 0.0, "HSE06+rVV10": 0.0, "rev-vdW-DF2": 0.0, "RPBE": 0.0}, "highest_filled_and_lowest_empty_level_from_the_upper_vacuum_eV": {"r²SCAN+rVV10": [-5.3, -4.53], "HSE06+rVV10": [-5.55, -4.37]}}, "top_of_the_path": {"height_A": 0.43, "nearest_neighbours_A": {"Se": [2.49, 2.72], "Pt": [2.52, 2.56, 2.93]}, "guest_hirshfeld_moment_muB": 0.0, "guest_bader_charge_e": 1.24, "sheet_bonds_opened": ["Pt–Se from 2.51 to 4.15 Å", "Pt–Se from 2.51 to 4.02 Å", "Pt–Se from 2.51 to 3.20 Å", "Pt–Se from 2.51 to 4.03 Å"], "sheet_bonds_made": ["Pt–Pt from 3.68 to 2.75 Å"], "largest_move_of_a_sheet_atom_A": 1.57, "cell_moment_muB": {"r²SCAN+rVV10": 0.0, "HSE06+rVV10": 0.0, "rev-vdW-DF2": 0.0, "RPBE": 0.0}, "highest_filled_and_lowest_empty_level_from_the_upper_vacuum_eV": {"r²SCAN+rVV10": [-5.62, -4.92], "HSE06+rVV10": [-5.82, -4.82]}, "energy_of_bending_the_sheet_alone_eV": 6.32}, "path": {"about": "From above to below, in r²SCAN+rVV10, without the finer mesh. Energies count from the landing from above, and the images' include the smearing's entropy.", "steps": [{"minimum_eV": 0.0, "height_A": 3.23, "nearest_neighbours_A": {"Se": [2.77, 2.77, 2.77]}}, {"hop": "climbed", "top_eV": 0.13, "images_height_A": [3.23, 3.26, 3.16, 3.03, 3.02], "images_eV": [0.0, 0.13, 0.08, 0.03, 0.08], "images_cell_moment_muB": [0.0, 0.0, 0.0, 0.0, 2.0]}, {"minimum_eV": 0.08, "height_A": 3.02, "nearest_neighbours_A": {"Se": [2.75, 2.75, 2.75], "Pt": [3.01]}}, {"hop": "climbed", "top_eV": 0.46, "images_height_A": [3.02, 2.72, 2.58, 2.25, 2.14, 1.92, 1.37], "images_eV": [0.08, -0.13, -0.23, 0.21, 0.46, 0.41, 0.13], "images_cell_moment_muB": [2.0, 0.0, 0.0, 0.0, 0.0, 0.0, 0.0], "its_dips_relaxed": [{"minimum_eV": -0.23, "height_A": 2.59, "nearest_neighbours_A": {"Se": [2.67], "Pt": [2.71]}}]}, {"minimum_eV": 0.13, "height_A": 1.37, "nearest_neighbours_A": {"Se": [2.41], "Pt": [2.54, 2.54, 2.93]}}, {"hop": "climbed", "top_eV": 1.56, "images_height_A": [1.37, 1.18, 0.81, 0.43, 0.18, -0.22, -0.51, 0.15, 0.7], "images_eV": [0.13, 0.88, 1.31, 1.56, 1.49, 1.42, 1.41, 1.05, 0.76], "images_cell_moment_muB": [0, 0, 0, 0, 0, 0, 0, 0, 0]}, {"minimum_eV": 0.76, "height_A": 0.7, "nearest_neighbours_A": {"Se": [2.55], "Pt": [2.56, 2.64, 2.64]}}, {"hop": "climbed", "top_eV": 1.54, "images_height_A": [0.7, 0.17, -0.5, -0.83, -1.0, -0.74, -0.83], "images_eV": [0.76, 1.03, 1.41, 1.54, 0.87, -0.45, -0.64], "images_cell_moment_muB": [0, 0, 0, 0, 0, 0, 0]}, {"minimum_eV": -0.64, "height_A": -0.83, "nearest_neighbours_A": {"Pt": [2.47], "Se": [2.54, 2.54, 2.54]}}, {"hop": "climbed", "top_eV": 0.56, "images_height_A": [-0.83, -2.3, -2.67, -2.72, -2.61, -3.02], "images_eV": [-0.64, 0.56, 0.19, 0.21, -0.11, 0.08], "images_cell_moment_muB": [0.0, 0.0, 0.0, 0.0, 0.0, 2.0], "its_dips_relaxed": [{"minimum_eV": -0.23, "height_A": -2.59, "nearest_neighbours_A": {"Se": [2.68], "Pt": [2.71]}}]}, {"minimum_eV": 0.08, "height_A": -3.02, "nearest_neighbours_A": {"Se": [2.75, 2.75, 2.75], "Pt": [3.01]}}, {"hop": "climbed", "top_eV": 0.13, "images_height_A": [-3.02, -3.08, -3.26, -3.23, -3.23], "images_eV": [0.08, 0.04, 0.13, 0.07, 0.0], "images_cell_moment_muB": [2.0, 0.0, 0.0, 0.0, 0.0]}, {"minimum_eV": 0.0, "height_A": -3.23, "nearest_neighbours_A": {"Se": [2.77, 2.77, 2.77]}}], "higher_paths_tops_eV": [2.08, 2.08]}, "structures": {"about": "Cartesian positions in Å, from r²SCAN+rVV10, of the guest and of 24 of the sheet's atoms about its way.", "cell": [[14.737, 0.0, 0.0], [-7.368, 12.763, 0.0], [0.0, 0.0, 17.0]], "empty": ["Pt -0.92 1.60 0.00", "Se 0.92 0.53 1.33", "Se -0.92 -0.53 -1.33", "Se -0.92 3.72 1.33", "Se -2.76 2.66 -1.33", "Pt 2.76 -4.79 0.00", "Pt 0.92 -1.60 0.00", "Se 2.76 -2.66 1.33", "Se 0.92 -3.72 -1.33", "Pt 2.76 1.60 0.00", "Se 4.61 0.53 1.33", "Se 2.76 -0.53 -1.32", "Pt 0.92 4.79 0.00", "Se 2.76 3.72 1.33", "Se 0.92 2.66 -1.33", "Pt 4.61 -1.60 0.00", "Se 4.60 -3.72 -1.33", "Se 4.61 2.66 -1.33", "Se -2.76 0.53 1.33", "Se -4.61 -0.53 -1.33", "Pt -0.92 -4.79 0.00", "Pt -2.76 -1.60 0.00", "Se -0.92 -2.66 1.33", "Se -2.76 -3.72 -1.33"], "landing_from_above": ["Sn -0.92 -0.53 3.25", "Pt -0.92 1.60 0.02", "Se 0.86 0.50 1.39", "Se -0.92 -0.53 -1.32", "Se -0.92 3.73 1.33", "Se -2.75 2.65 -1.32", "Pt 2.76 -4.79 0.00", "Pt 0.93 -1.60 0.02", "Se 2.77 -2.66 1.33", "Se 0.92 -3.71 -1.32", "Pt 2.80 1.61 -0.04", "Se 4.60 0.55 1.31", "Se 2.75 -0.54 -1.32", "Pt 0.92 4.79 0.00", "Se 2.77 3.71 1.31", "Se 0.91 2.65 -1.32", "Pt 4.61 -1.59 0.00", "Se 4.61 -3.72 -1.32", "Se 4.71 2.72 -1.38", "Se -2.70 0.50 1.39", "Se -4.59 -0.54 -1.32", "Pt -0.92 -4.82 -0.04", "Pt -2.77 -1.60 0.02", "Se -0.92 -2.59 1.39", "Se -2.77 -3.71 -1.32"], "deepest_minimum": ["Sn 0.92 -1.60 -0.88", "Pt -0.93 1.62 -0.05", "Se 0.92 0.83 1.49", "Se -1.19 -0.37 -1.58", "Se -0.93 3.70 1.30", "Se -2.80 2.67 -1.38", "Pt 2.78 -4.81 -0.05", "Pt 0.92 -1.60 1.59", "Se 3.02 -2.81 1.49", "Se 0.92 -4.04 -1.58", "Pt 2.77 1.62 -0.05", "Se 4.60 0.53 1.29", "Se 3.04 -0.37 -1.58", "Pt 0.92 4.79 -0.01", "Se 2.77 3.70 1.30", "Se 0.92 2.68 -1.36", "Pt 4.64 -1.60 -0.05", "Se 4.63 -3.73 -1.36", "Se 4.64 2.67 -1.38", "Se -2.75 0.53 1.29", "Se -4.63 -0.51 -1.38", "Pt -0.94 -4.81 -0.05", "Pt -2.79 -1.60 -0.05", "Se -1.18 -2.81 1.49", "Se -2.78 -3.73 -1.36"], "top_of_the_path": ["Sn 1.18 -0.11 0.64", "Pt -1.07 1.73 0.28", "Se 0.04 1.08 2.51", "Se -0.93 -0.42 -1.05", "Se -0.96 3.91 1.39", "Se -2.71 2.65 -1.35", "Pt 2.86 -4.84 -0.08", "Pt 0.69 -2.58 0.67", "Se 3.02 -2.74 1.30", "Se 1.03 -3.78 -1.40", "Pt 2.87 1.57 -0.30", "Se 4.65 0.53 1.09", "Se 3.11 -0.47 -1.75", "Pt 0.94 4.78 0.00", "Se 2.81 3.60 1.20", "Se 0.81 2.62 -1.26", "Pt 4.67 -1.61 -0.20", "Se 4.67 -3.78 -1.45", "Se 4.76 2.80 -1.57", "Se -2.95 0.62 1.48", "Se -4.51 -0.54 -1.32", "Pt -0.89 -4.76 0.05", "Pt -2.79 -1.56 0.22", "Se -1.35 -2.85 1.84", "Se -2.73 -3.63 -1.21"]}, "notes_on_the_results": {"doubts": ["The finer k-mesh moved r²SCAN+rVV10's binding energy from 2.69 to 2.32 eV, so it probably depends on the cell's size too."]}, "run_times": ["relaxation with r²SCAN+rVV10 in our DFT code (3 atoms): 9 s on 8 vCPUs (AMD EPYC).", "starting structures, relaxed by the learned potential PET-MAD-S 1.6 (48 atoms): 30 s on 4 vCPUs (AMD EPYC).", "r²SCAN+rVV10 relaxations in our DFT code, with searches for lower electronic states, 18 runs (48 to 49 atoms): 60 to 390 s each on 16 vCPUs (AMD EPYC, Intel Xeon).", "a search for resting places and paths, by the learned potential PET-MAD-S 1.6 (49 atoms): 940 s on 8 vCPUs (AMD EPYC).", "r²SCAN+rVV10 climbing elastic band in our DFT code, with a search for lower electronic states at its top, 11 runs (49 atoms): 531 to 2,228 s each on 16 vCPUs (AMD EPYC).", "single points in our DFT code, with searches for lower electronic states, by r²SCAN+rVV10, rev-vdW-DF2, RPBE, 5 runs (1 to 49 atoms): 289 to 2,415 s each on 16 vCPUs (AMD EPYC, Intel Xeon).", "HSE06+rVV10 single point in our DFT code, started from r²SCAN+rVV10's, with searches for lower electronic states (49 atoms): 1,254 s on 16 vCPUs (AMD EPYC).", "HSE06+rVV10 single point in our DFT code, started from r²SCAN+rVV10's, with searches for lower electronic states, 3 runs (1 to 49 atoms): 31 to 34 s each on one H200.", "single points in our DFT code, with searches for lower electronic states, by r²SCAN+rVV10 (48 atoms): 248 s on 16 vCPUs (AMD EPYC).", "HSE06+rVV10 single point in our DFT code, started from r²SCAN+rVV10's, with searches for lower electronic states (48 atoms): 31 s on one H100.", "r²SCAN+rVV10 relaxation of the solid metal in our DFT code (2 atoms): 51 s on 8 vCPUs (AMD EPYC)."]}